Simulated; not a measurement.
{"material": "Hf0.5Zr0.5O2 with Y on 12.5% of the cation sites and F on 6.25% of the anion sites, stress-free", "series": ["Hf0.5Zr0.5O2 with 4 X on cation sites and 4 F on anion sites, in a cell of 32 formula units, stress-free: the element X changes", "Hf0.5Zr0.5O2 with n Y on cation sites and n F on anion sites, in a cell of 32 formula units, stress-free: the number n changes", "Fluorite oxides with 4 Y on cation sites and 4 F on anion sites, in a cell of 32 formula units, stress-free: the host changes"], "method": "Plane-wave PAW DFT in our DFT code, with static nuclei, in a neutral periodic cell of 32 formula units, Hf14Zr14Y4O60F4. Structures were searched with the learned potential PET-MAD, which also proposed the steps, and relaxed on r²SCAN+rVV10's forces at the k-point (¼, ¼, ¼). Values in r²SCAN, PBEsol and LDA are each relaxed again in that functional, on its own lattice, and HSE06's are single points on the r²SCAN+rVV10 structures. Energies, gaps and charges are taken on four k-points that include Γ, after a search for lower electronic states, which also tries spin in the main method, and in the others if the gap is narrow. A gap is between the last filled and the first empty level there, a defect's included. The smooth cutoff is centred at 570 eV, or 510 eV in HSE06. The cell's edges are free and its angles held. The polar phase's long axis is a, its polar and spacer layers alternate along b, and its polar axis is c. Space groups are those of the pure oxides. The starting state was tested for a plateau by relaxing its atoms further, towards 0.001 eV/Å, and then its cell if they moved, and any fall of over 0.5 meV per formula unit was kept. The reversed states and any minimum on a route weren't tested so. The cations are in one fixed quasi-random arrangement. Coordinations are Hoppe's effective ones, with their weighted bond lengths. The dopants' and vacancies' sites aren't searched again in the reversed state, so it can differ in energy. Uniform reversal is a climbing elastic band on which the rows of anions along c are held in step, as is the ions' net shift along a and b. The atoms are otherwise free. A barrier is its top over the starting state. That top wasn't tested for a second unstable direction, so a lower way may lie beside it. The polarisation is half the charge that a reversal moves along c, by Berry phases. Those phases, and the images' and the reversed state's energies, are at (¼, ¼, ¼). The steepest slope is the field along c at which the band's own path would run downhill throughout. Nothing is relaxed in a field, so it only estimates the intrinsic coercive field. Real films switch by nuclei and moving walls, at lower fields. The free path holds no atoms, and its barrier depends on the cell's size. It was searched with PET-MAD, on which its way between the saddles rests. The other methods have only the saddle that is highest in the main one.", "known_errors": ["The checks against measurements give mean differences, for r²SCAN+rVV10 unless another method is named. Our marks were set beforehand. A value's is in brackets, and changes between compositions or stresses have to be within 50% of their size, with 80% going the right way.", "The polarisation by the tetragonal route, against spontaneous ones inferred from Y-doped HfO2 films: 12% off on 3 values (mark 20%). This met our marks.", "That polarisation, against √3 times the remanent one of (111) HfO2 films with Ce, Y or Zr: 2.1 times as large on 5 values (mark 20%); the changes are 46% off; 2 of 2 go the right way. This missed our marks. A remanent value counts only the part of a film that is polar and switches.", "The steepest slope of a uniform reversal's energy against its polarisation, on the route where it's least, against the coercive fields along c of (111) HfO2 films with Ce, Y or Zr: 7.7 times as large on 5 values (mark 50%). This missed our marks. Films switch by nuclei and moving walls.", "Barriers have no measured values. Other dopants weren't checked, nor the effects of vacancies or strain.", "VASP's r²SCAN+rVV10 differs by 4% on 22 barriers (of 74 meV per formula unit on average).", "In undoped crystals, on 24 barriers (of 106 meV per formula unit on average), the differences from the RPA are 5% for r²SCAN+rVV10, 7% for r²SCAN, 5% for PBEsol, 9% for LDA and 12% for HSE06.", "The free path is searched twice, the second time harder, and the lower sound one is kept. ", "Our DFT code warns that the Berry phases' mesh is coarse, but 2×2×4 k-points changed 15 polarisations by 0.3% at most.", "Another quasi-random arrangement of the dopants changed 48 uniform barriers by 11% on average, and 37 meV per formula unit at most."], "starting_state": {"r²SCAN+rVV10": {"a_b_c_A": [5.284, 5.082, 5.115], "volume_per_cation_site_A3": 34.34, "by_element": {"Y": {"coordination": 6.9, "bond_A": 2.257, "bader_charge_e": 2.26}, "Hf": {"coordination": 6.7, "bond_A": 2.132, "bader_charge_e": 2.73}, "Zr": {"coordination": 6.6, "bond_A": 2.145, "bader_charge_e": 2.69}, "O": {"coordination": 3.4, "bond_A": 2.144, "bader_charge_e": -1.36}, "F": {"coordination": 3.0, "bond_A": 2.234, "bader_charge_e": -0.82}}, "mean_anion_shifts_from_fluorite_A": {"tetragonal_along_a": 0.351, "polar_along_c": 0.275, "antipolar_along_c": 0.277}}, "gap_eV": {"r²SCAN+rVV10": 4.59, "HSE06": 5.72}}, "uniform_reversal": {"by the tetragonal structure": {"motion": "The threefold oxygens go back through their fluorite sites, and the same layers end polar.", "barrier_meV_per_formula_unit": {"r²SCAN+rVV10": 43.4, "r²SCAN": 51.5, "PBEsol": 41.3, "LDA": 35.6, "HSE06": 43.6}, "HSE06_along_the_band": {"about": "The r²SCAN+rVV10 top is image 4, where the start is 0. HSE06 was run on each inner image whose r²SCAN+rVV10 energy over the start is positive and exceeds 80% of HSE06's at that top, and its highest counts as its top. Its own path wasn't relaxed.", "energy_by_image_meV_per_formula_unit": {"3": 35.8, "4": 42.7, "5": 41.4, "6": 37.9, "7": 41.7, "8": 43.6, "9": 35.4}}, "polarisation_uC_per_cm2": {"r²SCAN+rVV10": 46.8, "r²SCAN": 45.3, "PBEsol": 47.4, "LDA": 49.0}, "steepest_slope_as_a_field_there_and_back_MV_per_cm": {"r²SCAN+rVV10": [11.3, 11.4], "r²SCAN": [12.0, 12.8], "PBEsol": [10.7, 11.3], "LDA": [10.1, 10.4]}, "reversed_state's_energy_meV_per_formula_unit": {"r²SCAN+rVV10": 2.9, "r²SCAN": 3.4, "PBEsol": 2.2, "LDA": 1.5}, "r²SCAN+rVV10": {"tetragonal_minimum": "a distorted one, in which only 68% of the Hf and Zr that could have eight bonds keep them", "anions'_mean_travel_against_the_cations_A": 0.55, "effective_charge_of_an_anion_over_that_travel_e": -1.82, "images": {"charge_switched_uC_per_cm2": [0.0, 6.6, 13.6, 21.5, 30.5, 40.3, 50.8, 59.3, 65.8, 74.7, 81.9, 87.9, 93.7], "energy_meV_per_formula_unit": [0.0, 7.5, 23.9, 38.4, 43.4, 40.2, 36.3, 40.3, 43.4, 37.6, 23.5, 9.3, 2.9], "largest_force_left_eV_per_A": 0.04}}, "top": {"r²SCAN+rVV10": {"a_b_c_A": [5.241, 5.109, 5.124], "volume_per_cation_site_A3": 34.3, "by_element": {"Y": {"coordination": 7.3, "bond_A": 2.282, "bader_charge_e": 2.27}, "Hf": {"coordination": 6.4, "bond_A": 2.126, "bader_charge_e": 2.73}, "Zr": {"coordination": 6.4, "bond_A": 2.141, "bader_charge_e": 2.69}, "O": {"coordination": 3.3, "bond_A": 2.143, "bader_charge_e": -1.36}, "F": {"coordination": 2.9, "bond_A": 2.243, "bader_charge_e": -0.82}}, "mean_anion_shifts_from_fluorite_A": {"tetragonal_along_a": 0.283, "polar_along_c": 0.088, "antipolar_along_c": 0.071}}, "gap_eV": {"r²SCAN+rVV10": 4.71, "HSE06": 5.87}}}, "with the layers changing roles": {"motion": "The spacer layers turn polar as the polar ones turn into spacers. Halfway is the Pbcn structure, or the tetragonal one where the antipolar shift vanishes.", "barrier_meV_per_formula_unit": {"r²SCAN+rVV10": 75.8, "r²SCAN": 72.5, "PBEsol": 72.5, "HSE06": 71.8}, "polarisation_uC_per_cm2": {"r²SCAN+rVV10": 47.6, "r²SCAN": 45.5, "PBEsol": 47.8, "LDA": 50.1}, "steepest_slope_as_a_field_there_and_back_MV_per_cm": {"r²SCAN+rVV10": [11.8, 4.7], "r²SCAN": [11.5, 3.8], "PBEsol": [11.6, 4.0], "LDA": [10.8, 4.2]}, "reversed_state's_energy_meV_per_formula_unit": {"r²SCAN+rVV10": 61.3, "r²SCAN": 60.2, "PBEsol": 61.5, "LDA": 63.6}, "antipolar_shift_near_halfway_A": {"r²SCAN+rVV10": 0.01, "r²SCAN": 0.02, "PBEsol": 0.0, "LDA": 0.0}, "r²SCAN+rVV10": {"anions'_mean_travel_against_the_cations_A": 0.54, "effective_charge_of_an_anion_over_that_travel_e": -1.89, "images": {"charge_switched_uC_per_cm2": [0.0, 3.0, 6.2, 9.2, 12.3, 15.8, 19.5, 23.2, 27.2, 31.6, 36.2, 41.1, 50.0, 55.2, 59.3, 63.1, 66.8, 70.5, 74.1, 78.0, 81.6, 85.1, 88.5, 91.8, 95.1], "energy_meV_per_formula_unit": [0.0, 1.7, 6.5, 13.2, 21.4, 29.7, 37.3, 43.4, 47.8, 50.9, 52.0, 51.9, 50.6, 56.7, 63.6, 69.2, 73.1, 75.3, 75.7, 74.6, 72.2, 68.9, 65.4, 62.6, 61.3], "largest_force_left_eV_per_A": 0.08}}, "top": {"r²SCAN+rVV10": {"a_b_c_A": [5.273, 5.114, 5.124], "volume_per_cation_site_A3": 34.54, "by_element": {"Y": {"coordination": 6.9, "bond_A": 2.263, "bader_charge_e": 2.27}, "Hf": {"coordination": 6.3, "bond_A": 2.12, "bader_charge_e": 2.73}, "Zr": {"coordination": 6.3, "bond_A": 2.137, "bader_charge_e": 2.69}, "O": {"coordination": 3.2, "bond_A": 2.137, "bader_charge_e": -1.36}, "F": {"coordination": 3.5, "bond_A": 2.304, "bader_charge_e": -0.83}}, "mean_anion_shifts_from_fluorite_A": {"tetragonal_along_a": 0.309, "polar_along_c": -0.142, "antipolar_along_c": 0.134}}, "gap_eV": {"r²SCAN+rVV10": 4.5, "HSE06": 5.65}}}, "across the cation planes": {"motion": "The threefold oxygens go on through a plane of cations, by the Pbcm structure. That moves charge the opposite way to the other two routes.", "barrier_meV_per_formula_unit": {"r²SCAN+rVV10": 141.7, "r²SCAN": 151.6, "PBEsol": 144.6, "LDA": 144.9, "HSE06": 169.9}, "polarisation_uC_per_cm2": {"r²SCAN+rVV10": 64.1, "r²SCAN": 65.1, "PBEsol": 63.9, "LDA": 64.1}, "steepest_slope_as_a_field_there_and_back_MV_per_cm": {"r²SCAN+rVV10": [15.5, 14.9], "r²SCAN": [16.2, 15.7], "PBEsol": [16.3, 15.9], "LDA": [17.2, 17.0]}, "reversed_state's_energy_meV_per_formula_unit": {"r²SCAN+rVV10": 6.4, "r²SCAN": 6.2, "PBEsol": 6.1, "LDA": 6.6}, "r²SCAN+rVV10": {"anions'_mean_travel_against_the_cations_A": 0.727, "effective_charge_of_an_anion_over_that_travel_e": -1.89, "images": {"charge_switched_uC_per_cm2": [0.0, 8.2, 18.8, 32.2, 47.6, 64.0, 80.7, 95.9, 109.2, 119.9, 128.1], "energy_meV_per_formula_unit": [0.0, 9.4, 39.2, 83.8, 125.1, 141.6, 125.6, 87.1, 44.9, 15.7, 6.4], "largest_force_left_eV_per_A": 0.06}}, "top": {"r²SCAN+rVV10": {"a_b_c_A": [5.313, 5.02, 5.051], "volume_per_cation_site_A3": 33.68, "by_element": {"Y": {"coordination": 6.7, "bond_A": 2.263, "bader_charge_e": 2.26}, "Hf": {"coordination": 6.0, "bond_A": 2.102, "bader_charge_e": 2.72}, "Zr": {"coordination": 6.0, "bond_A": 2.13, "bader_charge_e": 2.67}, "O": {"coordination": 3.1, "bond_A": 2.114, "bader_charge_e": -1.35}, "F": {"coordination": 2.2, "bond_A": 2.196, "bader_charge_e": -0.83}}, "mean_anion_shifts_from_fluorite_A": {"tetragonal_along_a": 0.369, "polar_along_c": 0.627, "antipolar_along_c": 0.627}}, "gap_eV": {"r²SCAN+rVV10": 4.52, "HSE06": 5.57}}}}, "easiest_uniform_route": {"r²SCAN+rVV10": "by the tetragonal structure", "r²SCAN": "by the tetragonal structure", "PBEsol": "by the tetragonal structure", "LDA": "by the tetragonal structure", "HSE06": "by the tetragonal structure"}, "lowest_free_path_found": {"search": "PET-MAD relaxed 14 paths, towards 3 reversed states. The one that was kept, by its r²SCAN+rVV10 top, began as the route by the tetragonal structure, taken as a moving front. It has 2 high summits in PET-MAD, of which r²SCAN+rVV10 refined 1.", "barrier_meV_per_formula_unit": {"r²SCAN+rVV10": 40.8, "r²SCAN": 42.1, "PBEsol": 38.0, "LDA": 31.2, "HSE06": 40.9}, "r²SCAN+rVV10": {"barrier_eV_per_cell": 1.31, "barrier_over_the_lowest_uniform_one": 0.94, "rows_of_oxygen_at_the_top": {"under a fifth of the way": 0, "on their way": 8, "over four fifths of the way": 0}}, "top": {"r²SCAN+rVV10": {"a_b_c_A": [5.232, 5.109, 5.122], "volume_per_cation_site_A3": 34.23, "by_element": {"Y": {"coordination": 7.3, "bond_A": 2.282, "bader_charge_e": 2.27}, "Hf": {"coordination": 6.5, "bond_A": 2.13, "bader_charge_e": 2.73}, "Zr": {"coordination": 6.5, "bond_A": 2.148, "bader_charge_e": 2.69}, "O": {"coordination": 3.3, "bond_A": 2.149, "bader_charge_e": -1.36}, "F": {"coordination": 2.9, "bond_A": 2.217, "bader_charge_e": -0.82}}, "mean_anion_shifts_from_fluorite_A": {"tetragonal_along_a": 0.276, "polar_along_c": -0.091, "antipolar_along_c": -0.079}}, "gap_eV": {"r²SCAN+rVV10": 4.65, "HSE06": 5.81}}}, "changes": {"from": "Hf0.5Zr0.5O2, stress-free", "the barrier to uniform reversal by the tetragonal structure, in meV per formula unit": {"r²SCAN+rVV10": -18.8, "r²SCAN": -9.6, "PBEsol": -17.9, "LDA": -21.3, "HSE06": -15.8, "methods_agree_on_the_sign": "yes"}, "the barrier to uniform reversal with the layers changing roles, in meV per formula unit": "Not compared, as the two cases' bands pass by different structures halfway.", "the barrier to uniform reversal across the cation planes, in meV per formula unit": {"r²SCAN+rVV10": -6.5, "r²SCAN": -10.2, "PBEsol": -7.8, "LDA": -3.4, "HSE06": -11.6, "methods_agree_on_the_sign": "yes"}, "the barrier on the lowest free path found, in meV per formula unit": {"methods_agree_on_the_sign": "yes", "note": "The two paths lead to different reversed states, by different routes, which the methods can rank differently."}, "the polarisation that reverses by the tetragonal structure, in μC/cm²": {"r²SCAN+rVV10": -7.0, "r²SCAN": -6.7, "PBEsol": -7.1, "LDA": -7.7, "methods_agree_on_the_sign": "yes"}, "the polarisation that reverses across the cation planes, in μC/cm²": {"r²SCAN+rVV10": -3.2, "r²SCAN": -3.4, "PBEsol": -3.1, "LDA": -2.6, "methods_agree_on_the_sign": "yes"}}, "r²SCAN+rVV10_structure_at_the_top_by_the_tetragonal_structure": {"cell_A": [[10.482, 0.0, 0.0], [0.0, 10.218, 0.0], [0.0, 0.0, 10.248]], "fractional_positions": {"Y": "0.0088 0.0092 0.0173; 0.2395 0.5237 0.2649; 0.5011 0.5096 0.5215; 0.5036 0.7527 0.7615", "Hf": "0.0104 0.9978 0.5076; 0.9855 0.2402 0.7587; 0.0083 0.4938 0.5083; 0.9783 0.7314 0.2592; 0.2397 0.2483 0.5269; 0.2464 0.7493 0.5281; 0.5093 0.2398 0.2667; 0.4995 0.2489 0.7660; 0.5070 0.5072 0.0077; 0.4943 0.7560 0.2675; 0.7456 0.0011 0.7519; 0.7570 0.2431 0.0112; 0.7571 0.2416 0.5066; 0.7473 0.7389 0.0111", "Zr": "0.9946 0.2522 0.2588; 0.0066 0.5068 0.0055; 0.9912 0.7299 0.7472; 0.2587 0.0132 0.2779; 0.2451 0.9976 0.7670; 0.2536 0.2409 0.0003; 0.2479 0.5038 0.7621; 0.2649 0.7466 0.0092; 0.5056 0.0037 0.0128; 0.5011 0.0101 0.5226; 0.7499 0.9971 0.2598; 0.7322 0.4990 0.2584; 0.7446 0.4957 0.7609; 0.7534 0.7451 0.5064", "O": "0.1522 0.1379 0.1393; 0.1015 0.1356 0.3886; 0.1416 0.1179 0.6352; 0.1124 0.1448 0.8798; 0.0780 0.4008 0.1611; 0.1597 0.3908 0.4178; 0.0927 0.3734 0.6579; 0.1662 0.3981 0.9179; 0.1266 0.6607 0.1329; 0.0955 0.6398 0.3942; 0.1351 0.6200 0.6358; 0.1085 0.6336 0.8816; 0.1744 0.9046 0.4251; 0.0960 0.8730 0.6576; 0.1622 0.8907 0.9160; 0.4033 0.1240 0.1427; 0.3560 0.1579 0.3914; 0.3937 0.1284 0.6439; 0.3569 0.1152 0.8895; 0.3449 0.3701 0.6436; 0.4112 0.3607 0.9051; 0.3970 0.6245 0.1360; 0.3533 0.6608 0.3898; 0.3736 0.6277 0.6432; 0.3594 0.6110 0.8931; 0.3290 0.8685 0.1572; 0.4185 0.9091 0.3790; 0.3495 0.8811 0.6420; 0.4059 0.8692 0.9102; 0.6481 0.1350 0.1452; 0.6087 0.1222 0.3917; 0.6465 0.1388 0.6431; 0.6055 0.1300 0.8915; 0.5743 0.3898 0.1568; 0.6509 0.3676 0.3977; 0.5946 0.3879 0.6698; 0.6621 0.3835 0.9125; 0.6400 0.6305 0.1346; 0.6052 0.6297 0.3787; 0.6508 0.6304 0.6362; 0.6142 0.6233 0.8913; 0.5941 0.8828 0.1432; 0.6620 0.8703 0.3852; 0.6077 0.8935 0.6364; 0.6679 0.8821 0.8951; 0.8916 0.1238 0.1498; 0.8542 0.1064 0.3989; 0.8963 0.1041 0.6436; 0.8538 0.1163 0.8889; 0.8295 0.3614 0.1523; 0.9054 0.3585 0.4044; 0.8404 0.3525 0.6511; 0.9109 0.3654 0.8981; 0.8817 0.6117 0.1333; 0.8529 0.6135 0.3817; 0.8931 0.6029 0.6333; 0.8581 0.6253 0.8843; 0.8484 0.8617 0.1403; 0.9134 0.8594 0.4003; 0.8450 0.8537 0.6537", "F": "0.0823 0.9041 0.1985; 0.3296 0.3639 0.1458; 0.4060 0.3962 0.3652; 0.9134 0.8622 0.8907"}}, "run_times": ["tighter r²SCAN+rVV10 relaxations of the phases in our DFT code, 12 runs (96 atoms): 56 to 271 s each on 8 vCPUs (AMD EPYC 9755, Intel Xeon 6975P-C, Intel Xeon Platinum 8488C).", "one route's r²SCAN+rVV10 relaxations and elastic bands in our DFT code, with starts and steps from PET-MAD, 4 runs (96 atoms): 569 to 2,156 s each on 8 vCPUs (AMD EPYC 9755, Intel Xeon 6975P-C).", "a search for paths with PET-MAD, and its r²SCAN+rVV10 saddles in our DFT code, 2 runs (96 atoms): 897 to 1,379 s each on 16 vCPUs (Intel Xeon 6975P-C).", "r²SCAN+rVV10 single points in our DFT code, with a search for lower electronic states and Bader charges (96 atoms): 1,659 s on 8 vCPUs (AMD EPYC 9755).", "the phases, bands and saddle relaxed again in r²SCAN, in our DFT code, with steps from PET-MAD (96 atoms): 2,288 s on 8 vCPUs (AMD EPYC 9755).", "tighter r²SCAN relaxations of the phases in our DFT code (96 atoms): 305 s on 8 vCPUs (AMD EPYC 9755).", "r²SCAN single points in our DFT code, with a search for lower electronic states (96 atoms): 687 s on 8 vCPUs (AMD EPYC 9755).", "the phases, bands and saddle relaxed again in PBEsol, in our DFT code, with steps from PET-MAD (96 atoms): 1,465 s on 8 vCPUs (AMD EPYC 9755).", "tighter PBEsol relaxations of the phases in our DFT code (96 atoms): 397 s on 8 vCPUs (AMD EPYC 9755).", "PBEsol single points in our DFT code, with a search for lower electronic states (96 atoms): 162 s on 8 vCPUs (AMD EPYC 9755).", "the phases, bands and saddle relaxed again in LDA, in our DFT code, with steps from PET-MAD (96 atoms): 2,154 s on 8 vCPUs (AMD EPYC 9755).", "tighter LDA relaxations of the phases in our DFT code (96 atoms): 155 s on 8 vCPUs (AMD EPYC 9755).", "LDA single points in our DFT code, with a search for lower electronic states (96 atoms): 213 s on 8 vCPUs (AMD EPYC 9755).", "HSE06 single points in our DFT code, with a search for lower electronic states, 2 runs (96 atoms): 62 to 69 s each on one H100.", "r²SCAN+rVV10 single points in our DFT code, with a search for lower electronic states and Berry phases (96 atoms): 3,063 s on 8 vCPUs (AMD EPYC 9755).", "r²SCAN single points in our DFT code, with a search for lower electronic states and Berry phases (96 atoms): 3,040 s on 8 vCPUs (AMD EPYC 9755).", "PBEsol single points in our DFT code, with a search for lower electronic states and Berry phases (96 atoms): 759 s on 8 vCPUs (AMD EPYC 9755).", "LDA single points in our DFT code, with a search for lower electronic states and Berry phases (96 atoms): 710 s on 8 vCPUs (AMD EPYC 9755).", "r²SCAN+rVV10 single points in our DFT code, with a search for lower electronic states, 2 runs (96 atoms): 219 to 248 s each on 8 vCPUs (AMD EPYC 9755)."]}